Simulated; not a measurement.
{"formula": "Bi2S3", "space_group": "R-3c", "property": "Seebeck coefficient against doping and temperature", "of": {"carriers": "holes"}, "method": {"name": "Boltzmann equation at a constant relaxation time, on r²SCAN's bands with spin–orbit coupling and without rVV10", "program": "The DFT code and BoltzTraP2 26.3.1", "known_error": "In our tests on 18 doped crystals with gaps under 1 eV in r²SCAN, it missed 76 measured coefficients by 24 μV/K in the median, and nine in ten by under 100."}, "notes": ["BoltzTraP2 interpolated the bands from 185 k-points that symmetry leaves distinct, and misses further points near the edges by about 1 meV.", "Each mass is that of one parabolic band with as many holes and the same conductivity or Seebeck coefficient. Those are of the holes alone, and count the undoped crystal's own among them.", "The values without an axis are for grains of all orientations side by side.", "While one sign of carrier conducts, the coefficient depends on how the relaxation time changes with energy, and not on its length. The second set of values has scattering in proportion to the density of states, which in doped crystals missed measurements by more, nearly always falling short, and sometimes had the wrong sign.", "The highest power factor is sought among the dopings of 10¹⁷ to 10²¹ per cm³ that give the coefficient the carriers' own sign, and leave the Fermi level within 0.5 eV of the gap.", "Doping only moves the Fermi level in the static crystal's bands, which is crude at 10²¹ per cm³. Phonon drag and polarons are left out, and whether the crystal can be so doped or so heated isn't calculated.", "The remaining notes are on the crystal's structure and ground state.", "Without spin–orbit coupling, the gap in r²SCAN+rVV10 of a compound of Pb, Bi or Po can be far wider than the real one, as it is in PbTe and Bi₂Te₃.", "With spin–orbit coupling a gap in r²SCAN+rVV10 is usually too narrow, so it needn't be nearer the real one than the gap without."], "caution": "Some of these results are doubtful; see the notes after them.", "values": {"net_doping_per_cm3": [1e+18, 1e+19, 1e+20, 1e+21], "seebeck_coefficient_microvolt_per_K": {"300 K": [419, 227, 68, 23], "600 K": [486, 304, 123, 46], "900 K": [236, 328, 169, 69]}, "seebeck_coefficient_with_scattering_by_density_of_states_microvolt_per_K": {"300 K": [368, 184, 46, -26], "600 K": [453, 262, 84, -47], "900 K": [376, 297, 115, -41]}, "seebeck_coefficient_by_axis_microvolt_per_K": {"a": {"300 K": [420, 228, 67, 18], "600 K": [488, 303, 120, 39], "900 K": [282, 330, 165, 62]}, "c": {"300 K": [413, 223, 77, 39], "600 K": [472, 313, 138, 66], "900 K": [46, 315, 193, 90]}}, "conductivity_over_relaxation_time_1e18_per_ohm_m_s": {"300 K": [0.086, 0.85, 7.7, 35], "600 K": [0.082, 0.78, 7.1, 33], "900 K": [0.27, 0.74, 6.2, 31]}, "conductivity_over_relaxation_time_by_axis_1e18_per_ohm_m_s": {"a": {"300 K": [0.11, 1.1, 9.9, 39], "600 K": [0.1, 1.0, 9.1, 38], "900 K": [0.32, 0.94, 7.8, 35]}, "c": {"300 K": [0.037, 0.36, 3.3, 25], "600 K": [0.035, 0.33, 3.2, 24], "900 K": [0.16, 0.35, 3.0, 21]}}, "undoped_seebeck_coefficient_microvolt_per_K": {"600 K": 280, "900 K": 176}, "undoped_seebeck_coefficient_with_scattering_by_density_of_states_microvolt_per_K": {"600 K": 563, "900 K": 379}, "undoped_seebeck_coefficient_by_axis_microvolt_per_K": {"a": {"600 K": 365, "900 K": 235}, "c": {"600 K": -55, "900 K": -44}}, "undoped_conductivity_over_relaxation_time_1e18_per_ohm_m_s": {"600 K": 0.017, "900 K": 0.24}, "undoped_conductivity_over_relaxation_time_by_axis_1e18_per_ohm_m_s": {"a": {"600 K": 0.021, "900 K": 0.29}, "c": {"600 K": 0.011, "900 K": 0.15}}, "undoped_carriers_of_each_sign_per_cm3": {"600 K": 1.6e+17, "900 K": 2.6e+18}, "fermi_level_below_the_valence_band_top_eV": {"300 K": [-0.06, 0.01, 0.13, 0.47], "600 K": [-0.18, -0.05, 0.11, 0.44], "900 K": [-0.23, -0.13, 0.08, 0.41]}, "conductivity_mass_in_electron_masses": {"300 K": [0.33, 0.33, 0.37, 0.81], "600 K": [0.36, 0.36, 0.4, 0.85], "900 K": [0.41, 0.41, 0.45, 0.92]}, "seebeck_mass_in_electron_masses": {"300 K": [0.56, 0.56, 0.51, 0.77], "600 K": [0.53, 0.53, 0.5, 0.77], "900 K": [0.53, 0.53, 0.53, 0.78]}, "highest_power_factor_over_relaxation_time_1e10_W_per_m_K2_s": {"300 K": 5.1, "600 K": 11, "900 K": 18}, "doping_at_that_power_factor_per_cm3": {"300 K": 3e+19, "600 K": 6e+19, "900 K": 1e+20}, "seebeck_coefficient_at_that_power_factor_microvolt_per_K": {"300 K": 151, "600 K": 159, "900 K": 158}, "gap_of_these_bands_eV": 0.66}, "structure": {"cell": {"a": 7.13, "c": 18.655}, "sites": [["Bi", "12c", 0, 0, 0.1493], ["S", "18e", 0.2929, 0, 0.25]], "relaxed_in": "r²SCAN+rVV10", "starting_structure": "a calculated one from the Open Quantum Materials Database"}, "ground_state": {"method": "r²SCAN+rVV10", "program": "dft", "energy_above_hull_meV_per_atom": 62, "magnetic_order": "none"}, "notes_on_the_results": {"notes": ["The undoped crystal's own electrons and holes change the coefficient by 10 μV/K or more up to 10¹⁸ per cm³ at 600 K and up to 10¹⁹ at 900 K, and the second set's often at heavier doping and lower temperature too. Those values hang on the gap, and on giving electrons and holes the same relaxation time. r²SCAN usually makes a gap too narrow. HSE06 gives these bands a gap of 0.86 eV.", "The bands have a gap of 0.66 eV, against a gap of 1.22 eV without spin–orbit coupling.", "Within 0.3 eV of their top, the valence bands have maxima at a point near k = (0, 0, 0.5) (2 valleys). Here k is in the reciprocal axes of the conventional cell. Valleys with a barrier of under 15 meV between them count as one.", "The undoped values hang on the gap, and the coefficient above all on the assumption that electrons and holes have the same relaxation time. At 300 K the gap is too wide for the sums to give them.", "The remaining notes are on the crystal's structure and ground state.", "The crystal lies 62 meV per atom above another structure of this formula, a measured one (COD 9003474) in space group Pnma."]}, "run_times": {"this_property": ["r²SCAN single point, 2 runs (10 atoms): 6 s (50 k-points) and 9 s (162 k-points) on 4 vCPUs (AMD EPYC).", "r²SCAN single point with band energies, 4 runs (10 atoms, 50 k-points): from 8 s (bands at 15 k-points) to 13 s (bands at 39 k-points) on 4 vCPUs (AMD EPYC), summing to 41 s.", "r²SCAN+SOC single point with band energies, 3 runs (10 atoms, 50 k-points): from 11 s (bands at 24 k-points) to 39 s (bands at 93 k-points) on 16 vCPUs, summing to 62 s.", "BoltzTraP2, band interpolation and Boltzmann transport (10 atoms, 7 bands, 185 irreducible k-points): 2 s on 4 vCPUs (AMD EPYC).", "BoltzTraP2, band interpolation and search for valleys (10 atoms, 7 bands, 185 irreducible k-points): 1 s on 4 vCPUs (AMD EPYC).", "Together these used 20 vCPU-minutes."]}}